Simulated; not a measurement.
{"formula": "BaYAgTe3", "space_group": "P2_1/m", "property": "refractive index and optical absorption", "method": {"name": "r²SCAN+rVV10 by independent particles, moved to HSE06's gap, without excitons, local fields, phonons or spin–orbit coupling", "program": "dft", "known_error": "In our tests on 54 crystals with direct gaps over 1.2 eV, it missed the refractive index measured below the gap by 3% on average, while Abbe numbers were about a quarter too high, and absorption near the edge was often only half the measured."}, "notes": ["If p, d or f levels of Te form a band edge, spin–orbit coupling mixes them, which can brighten a weak or forbidden transition, though not one that parity forbids, and can shrink the spread between polarisations.", "The onsets share the error of HSE06's gap. In our tests on 80 compounds of Cu or Ag, HSE06 missed the measured gap by 0.35 eV on average, and was usually too narrow.", "The remaining notes are on the crystal's structure and ground state.", "r²SCAN+rVV10 puts Cu's and Ag's filled d levels too high, so such a compound's gap is typically 0.6 to 1.1 eV too narrow, and can close.", "With spin–orbit coupling a gap in r²SCAN+rVV10 is usually too narrow, so it needn't be nearer the real one than the gap without."], "caution": "Some of these results are doubtful; see the notes after them.", "values": {"refractive_index_at_long_wavelengths": 2.75, "electronic_permittivity": 7.56, "refractive_index_at_589_nm": 3.11, "refractive_index_at_589_nm_by_polarisation": {"at 37° from c": 3.04, "along b": 3.13, "at 52° from a": 3.16}, "birefringence_at_long_wavelengths": 0.07, "birefringence_at_589_nm": 0.116, "abbe_number": null, "onset_of_direct_absorption_at_1_per_μm_eV": 1.84, "onset_above_band_gap_eV": 0.62, "onset_of_direct_absorption_at_10_per_μm_eV": 2.82, "direct_absorption_at_589_nm_per_μm": 1.3, "efficiency_of_an_ideal_solar_cell_0.5_μm_thick_by_direct_absorption_percent": 16.6}, "structure": {"cell": {"a": 9.16, "b": 4.489, "c": 10.048, "beta": 105.24}, "sites": [["Ag", "2e", 0.0786, 0.25, 0.0837], ["Ba", "2e", 0.1991, 0.25, 0.7506], ["Y", "2e", 0.6776, 0.25, 0.6593], ["Te", "2e", 0.1018, 0.25, 0.3715], ["Te", "2e", 0.5543, 0.25, 0.3409], ["Te", "2e", 0.7506, 0.25, 0.9733]], "relaxed_in": "r²SCAN+rVV10", "starting_structure": "a calculated one from the Alexandria database"}, "ground_state": {"method": "r²SCAN+rVV10", "program": "dft", "energy_above_hull_meV_per_atom": 8, "magnetic_order": "none"}, "notes_on_the_results": {"notes": ["Every transition is moved up by 0.35 eV, which makes the least direct gap 1.25 eV, as in HSE06. The band gap in HSE06 is 1.22 eV, and without phonons nothing is absorbed between the two.", "The transition across r²SCAN+rVV10's least direct gap, at Γ, is forbidden or nearly so: its Kane energy 2|p|²/m is under 0.01 eV. The first transition at that point whose mean Kane energy is 1 eV or more lies 1.26 eV higher.", "Direct absorption that is under 1 per μm, but can still matter in a thick piece, begins at the least direct gap of 1.25 eV.", "Some polarisation reaches 1 per μm at 1.67 eV, and at 2.20 eV all of them do, a spread of 0.53 eV. The first polarisation lies along b and the last at 14° from a, 90° apart. In between, the strongest absorption falls back to 1.8 per μm, at 2.19 eV.", "Up to 8 eV, the mean ε₂, smoothed, has a peak of 9.4 at 5.0 eV.", "Light of 589 nm lies above the direct gap, so the index there is the real part of a complex one, which we haven't tested and which can change fast with the wavelength. The mean index rises by 0.3886 from 656 to 486 nm, for an Abbe number of 5.4, which doesn't count, since the crystal absorbs at or near those wavelengths.", "Sunlight (AM1.5G) offers 39.0 mA/cm² above the band gap of 1.22 eV, of which a film 500 nm thick on a mirror, with no reflection at its front, absorbs 19.8. With only the radiative loss of a perfect absorber with that gap, a film's efficiency would be 16.6%.", "Spin–orbit coupling, which is left out, narrows the least direct gap by 0.19 eV, and may move the onsets by as much. The absorption at 589 nm could then be much stronger.", "The remaining notes are on the crystal's structure and ground state.", "The crystal lies 8 meV per atom above another structure of this formula, a measured one (COD 1509226) in space group Cmcm."]}, "run_times": {"this_property": ["HSE06 single point with band energies (12 atoms, 48 k-points, bands at 2 k-points): 26 s on 32 vCPUs (AMD EPYC).", "HSE06 single point (12 atoms, 48 k-points): 2.1 min on 32 vCPUs (AMD EPYC).", "r²SCAN+rVV10 single point with independent-particle optics, 2 runs (12 atoms, 80 k-points): 24 s (1 k-point for the optics, 41 empty bands) and 6.7 min (89 empty bands) on 16 vCPUs (AMD EPYC).", "Together these used 3.3 vCPU-hours."]}}